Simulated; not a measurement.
{"formula": "MgSc2S4", "space_group": "Fd-3m", "property": "quasiparticle band gap", "method": {"name": "G₀W₀ from r²SCAN, without phonons or spin–orbit coupling", "program": "dft", "known_error": "In our tests on 44 semiconductors without heavy atoms, none an oxide, G₀W₀ from r²SCAN missed the measured band gap by 0.15 eV on average, and was more often too wide."}, "notes": ["Excitons absorb light below this gap: by some tens of meV in a covalent semiconductor, by up to several tenths of an eV in an oxide, and by 1 to 4 eV where molecular ions or separate groups, such as NO₂⁻ or VO₄³⁻, hold them.", "The DFT code gives the quasiparticle levels, and our own scripts extrapolate them in plane waves and k-points and interpolate them onto a denser mesh of k-points."], "structure": {"origin_choice": 2, "cell": {"a": 10.663}, "sites": [["Mg", "8a", 0.125, 0.125, 0.125], ["Sc", "16d", 0.5, 0.5, 0.5], ["S", "32e", 0.2577, 0.2577, 0.2577]], "relaxed_in": "r²SCAN", "starting_structure": "a measured one from the Crystallography Open Database"}, "values": {"band_gap_eV": 3.38, "gap_type": "direct", "valence_top_at": "Γ", "conduction_bottom_at": "Γ", "least_direct_gap_eV": 3.38, "numerical_error_eV": 0.07, "quasiparticle_weight_at_valence_top": 0.76, "quasiparticle_weight_at_conduction_bottom": 0.76, "gap_between_the_same_states_in_r²SCAN_eV": 1.99, "gap_between_the_same_states_with_bare_exchange_eV": 10.2}, "measured": ["Measured: band gap 3.0 eV (powder, 300 K, optical)."], "ground_state": {"method": "r²SCAN", "program": "dft", "energy_above_hull_meV_per_atom": 0, "band_gap_eV": 1.99, "magnetic_order": "none"}, "notes_on_the_results": {"notes": ["On 16 k-points, with the screening and the empty bands cut off at 100 eV, G₀W₀'s gap is an unconverged 3.24 eV. Extrapolating the mesh, from 8 and 16 points, changes that by +0.06 eV. Extrapolating the basis, by runs with harder PAW files and cutoffs of up to 260 eV on a coarser mesh, and by a remainder that is fitted to higher cutoffs in small cells, changes it by +0.09 eV. The numerical error is about ±0.07 eV, mostly from the k-mesh."]}, "run_times": {"this_property": ["G₀W₀@r²SCAN quasiparticle energies with their ground state, 5 runs (14 atoms): from 9 s (1 k-point, 744 bands, 100 eV screening cutoff) to 23 s (1 k-point, 1,515 bands, 165 eV screening cutoff) on 4 vCPUs (AMD EPYC), summing to 83 s.", "G₀W₀@r²SCAN quasiparticle energies with their ground state (14 atoms, 1 k-point, 2,941 bands, 260 eV screening cutoff): 18 s on 16 vCPUs (AMD EPYC).", "r²SCAN single point with band energies (14 atoms, 3×3×3 k-mesh, bands at 1 k-point): 5 s on 4 vCPUs (AMD EPYC).", "Together these used 11 vCPU-minutes."]}}